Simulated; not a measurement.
{"formula": "Mn2PuO6", "space_group": "Pnnm", "property": "refractive index and optical absorption", "method": {"name": "r²SCAN+U by independent particles, moved to HSE06's gap, without excitons, local fields, phonons or spin–orbit coupling", "program": "dft", "known_error": "We have no test on magnets, and in our tests on 54 other crystals with direct gaps over 1.2 eV, it missed the refractive index measured below the gap by 3% on average."}, "notes": ["Spin–orbit coupling, which is left out, splits a partly filled f shell, and may change the gap and this spectrum markedly.", "HSE06 can hold up moments and open a false gap in a compound that is really a metal, as many with one d electron or a mixed valence are.", "The onsets share the error of HSE06's gap. We have no test on such magnets, and in our tests on four magnetic dioxides of actinides HSE06 missed the measured gap by 0.3 eV on average.", "The remaining notes are on the crystal's structure and ground state.", "A partly filled 5f shell has several states in r²SCAN, and a calculation can end in one that is up to 0.1 eV per atom above the lowest, with another gap and another ranking of the magnetic orders.", "r²SCAN puts the filled 5f levels of plutonium too high and the empty ones too low, so the real gap may be much wider than r²SCAN's, as it was by 1.5 to 2 eV in our tests of three dioxides.", "r²SCAN+U can choose the wrong magnetic order, or give one to a crystal that really has none."], "caution": "Some of these results are doubtful; see the notes after them.", "structure": {"cell": {"a": 4.719, "b": 5.092, "c": 9.195}, "sites": [["Mn", "4e", 0, 0, 0.2002], ["Pu", "2c", 0, 0.5, 0], ["O", "4g", 0.2038, 0.1864, 0], ["O", "8h", 0.2282, 0.6942, 0.1754]], "relaxed_in": "r²SCAN+U (U = 1.7 eV on Mn)", "starting_structure": "a calculated one from the Alexandria database"}, "values": {"refractive_index_at_long_wavelengths": 2.77, "electronic_permittivity": 7.68, "refractive_index_at_589_nm": 2.79, "refractive_index_at_589_nm_by_polarisation": {"along a": 2.25, "along b": 3.28, "along c": 2.87}, "birefringence_at_long_wavelengths": 0.501, "birefringence_at_589_nm": 1.027, "abbe_number": null, "onset_of_direct_absorption_at_1_per_μm_eV": 1.27, "onset_above_band_gap_eV": 0.0, "onset_of_direct_absorption_at_10_per_μm_eV": 1.3, "direct_absorption_at_589_nm_per_μm": 15, "efficiency_of_an_ideal_solar_cell_0.5_μm_thick_by_direct_absorption_percent": 32.9}, "ground_state": {"method": "r²SCAN+U", "program": "dft", "energy_above_hull_meV_per_atom": 171, "magnetic_order": "ferromagnetic"}, "notes_on_the_results": {"notes": ["Every transition is moved up by 1.10 eV, which makes the least direct gap 1.27 eV, as in HSE06. That is also its band gap.", "The transition across r²SCAN+U's least direct gap, at Γ, is weak: its Kane energy 2|p|²/m is 0.32 eV, as a mean over polarisations (0.96 along a, 0.00 along b and 0.00 along c). No transition at that point up to 3.0 eV higher has a mean Kane energy of 1 eV. But absorption is strong just above that gap, so the transition across the least direct gap doesn't describe the edge.", "Some polarisation reaches 1 per μm at 1.27 eV, and at 1.64 eV all of them do, a spread of 0.37 eV. By axis, it is first reached at 1.27 eV along a, 1.32 eV along b and 1.64 eV along c.", "Up to 8 eV, the mean ε₂, smoothed by 0.1 eV, has peaks of 3.9 at 1.4 eV, 7.5 at 2.6 eV, 4.9 at 5.9 eV and 4.8 at 6.6 eV.", "Light of 589 nm lies above the direct gap, so the index there is the real part of a complex one, which we haven't tested and which can change fast with the wavelength. The mean index rises by 0.2052 from 656 to 486 nm, for an Abbe number of 8.7, which doesn't count, since the crystal absorbs at or near those wavelengths.", "Sunlight (AM1.5G) offers 36.8 mA/cm² above the band gap of 1.27 eV, of which a film 500 nm thick on a mirror, with no reflection at its front, absorbs 36.8. With only the radiative loss of a perfect absorber with that gap, a film's efficiency would be 32.9%. That is as uncertain as the absorption near the edge.", "The shift exceeds the gap that it corrects, so the strength of the absorption near the edge is uncertain. Where that absorption is strong, the index is uncertain too, even at long wavelengths. In a magnet one shift for all transitions is crude, and those within an ion's own shell, which colour many such crystals, are missing. With Pu, spin–orbit coupling could lower the edge by anything from almost nothing to about 1.2 eV, and no value from this spectrum is corrected for that. If p, d or f levels of Pu form a band edge, spin–orbit coupling mixes them, which can brighten a weak or forbidden transition, though not one that parity forbids, and can shrink the spread between polarisations. r²SCAN+U misplaces the f levels of Pu, so the transitions from or to them are unreliable.", "The remaining notes are on the crystal's structure and ground state.", "The ground state's moments on plutonium are the spins alone, without the orbital moments that spin–orbit coupling brings. The real moments on plutonium, and their order, may be quite different, or they may vanish."]}, "run_times": {"this_property": ["HSE06 single point with band energies, 2 runs (18 atoms, 32 k-points, bands at 1 k-point, spin-polarised): 3.1 to 3.2 min each on 16 vCPUs (Intel Xeon).", "PBEsol+U single point, 2 runs (18 atoms, 18 k-points, spin-polarised): 25 to 34 s each on 4 vCPUs (Intel Xeon).", "PBEsol+U search for the lowest filling of the orbitals (18 atoms, 18 k-points, spin-polarised, light settings): 45 s on 4 vCPUs (Intel Xeon).", "r²SCAN+U single point with independent-particle optics, 2 runs (18 atoms, 180 k-points, spin-polarised): 58 s (1 k-point for the optics, 65 empty bands) and 14 min (94 empty bands, k·p interpolation between the k-points) on 16 vCPUs (Intel Xeon).", "Together these used 5.9 vCPU-hours."]}}